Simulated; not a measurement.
{"formula": "GaPoBr", "space_group": "P2_1/c", "property": "point defect", "of": {"defect": "Nd on Ga's site"}, "method": {"name": "HSE06 supercell at one k-point, with the atoms held where r²SCAN+rVV10 left them after a search in PBEsol, and corrected for its size, with the 4f electrons of Nd held in the core, as many as Nd³⁺ has", "program": "VASP 6.6.1, with our DFT code for the band gap and the permittivities, and pydefect 0.10.1 for the correction", "known_error": "This sort of defect wasn't checked systematically, but donors' levels deeper than 0.1 eV were 0.3 eV from measured ones on average, and anion vacancies' 0.5 eV; any level at which the 4f shell of Nd gains or loses an electron is missing, and so is any charge that needs one; it binds localised holes less deeply than our study in r²SCAN, by up to 2 eV in the widest gaps."}, "notes": ["Charges from +2 to −2 were calculated, in a supercell of 48 atoms whose images lie 11.0 Å apart. There, at one mean-value k-point, away from Γ, VASP relaxed 17 defect structures with PBEsol, and then, with r²SCAN+rVV10, the best at each charge that the defect held. A relaxation stops, often at its first step in the second functional, once it is predicted to gain under 4 meV more in the first or 8 meV in the second, and that gain is counted. One that runs out of steps may have up to 50 meV left. The size correction (after Kumagai and Oba) uses a static permittivity of 6.0 to 12.3 by axis.", "The 4f electrons of Nd are held in the core, so any band edge, level or trapping that they would bring is left out.", "An electron that might trap itself beside it wasn't sought. Only the nearest neighbours are listed, so longer bonds may be left out.", "The remaining notes are on the crystal's structure and ground state.", "Nearly all the compounds of Po from which the hull is built are copies of like elements' compounds, so a missing competing phase is likelier than usual.", "Without spin–orbit coupling, the gap in r²SCAN+rVV10 of a compound of Pb, Bi or Po can be far wider than the real one, as it is in PbTe and Bi₂Te₃.", "With spin–orbit coupling a gap in r²SCAN+rVV10 is usually too narrow, so it needn't be nearer the real one than the gap without."], "caution": "Some of these results are doubtful; see the notes after them.", "values": {"host_band_gap_eV": 2.19, "stable_charges": [0], "further_charges_may_be_stable": true, "transition_levels": []}, "structure": {"cell": {"a": 7.424, "b": 7.317, "c": 8.154, "beta": 117.71}, "sites": [["Ga", "4e", 0.0341, 0.1999, 0.3983], ["Po", "4e", 0.2063, 0.6379, 0.9322], ["Br", "4e", 0.3195, 0.1153, 0.0833]], "relaxed_in": "r²SCAN+rVV10", "starting_structure": "a guess, made by putting other elements into another crystal's structure, with its cell estimated from like compounds, by learned potentials and a fit to DFT's volumes"}, "ground_state": {"method": "r²SCAN+rVV10", "program": "our DFT code", "energy_above_hull_meV_per_atom": 20, "magnetic_order": "none"}, "notes_on_the_results": {"notes": ["VASP then ran HSE06 on four of the defect's structures and on the perfect cell, with the atoms held. Those are the states that were stable in r²SCAN or might become so, and the hybrid hasn't tested any other charge. The valence-band top is the perfect cell's highest level, moved by r²SCAN's step from its k-point to the true top, and the gap of 2.2 eV is HSE06's by our DFT code. These values leave out spin–orbit coupling, which narrows the ground state's gap by 0.56 eV.", "The defect is neutral at every Fermi level, with no level found in the gap. No positive state was found to be stable in the gap (though the crossing (+1/0) lies only 0.08 eV inside the valence band). No negative state was found to be stable in the gap.", "Counting from the valence-band top, the study from r²SCAN+rVV10's energies, in the same gap, has (+1/0) at 0.22 eV. That study's energy at a charge of +1 isn't plain r²SCAN's, whose self-interaction tends to spread a carrier. The trapped hole's energy is taken from its orbital, as calculated in the same structure without that carrier.", "At a charge of 0, it has 3 Br at 2.76 to 3.16 Å and 3 Po at 3.20 to 3.32 Å, where Ga had 1 Br at 2.37 Å and 3 Po at 2.72 to 2.76 Å, and lies 0.8 Å off the site, and one Po atom has moved 0.9 Å away from the defect's site.", "These further numbers aren't settled. Another state at a charge of +1 isn't counted, since a carrier has a wide orbital, which in so small a cell gains too much by exchange with itself. If it is counted, then by HSE06's own states, at +2, +1 and 0, (+1/0) lies 0.03 eV above the valence-band top. The energy of so spread a hole depends on the cell. At its one k-point, the perfect crystal's highest filled level lies 0.34 eV below the valence-band top, and the hole gains up to 0.08 eV by exchange with itself.", "The remaining notes are on the crystal's structure and ground state.", "The crystal lies 20 meV per atom above another structure of this formula, one built by analogy with a form of GaTeCl, in space group Pnnm."]}, "run_times": {"this_property": ["Our DFT code, r²SCAN single point (12 atoms, 30 k-points): 18 s on 4 vCPUs (Intel Xeon).", "Our DFT code, r²SCAN single point (12 atoms, 5×5×5 k-mesh): 14 s on 16 vCPUs (Intel Xeon).", "Our DFT code, r²SCAN single point with band energies (12 atoms, 30 k-points, bands at 85 k-points): 25 s on 16 vCPUs (Intel Xeon).", "Our DFT code, r²SCAN single point with band energies, 3 runs (12 atoms): from 23 s (30 k-points, bands at 10 k-points) to 44 s (48 k-points, bands at 4 k-points) on 4 vCPUs (Intel Xeon), summing to 1.7 min.", "Our DFT code, HSE06 single point with band energies (12 atoms, 30 k-points, bands at 2 k-points): 3.3 min on 16 vCPUs (Intel Xeon).", "Our DFT code, r²SCAN DFPT Γ-point phonons, permittivity and Born charges with their ground state (12 atoms, 36 k-points, 360-point k-mesh for the field's response in a reduced basis): 26 min on 16 vCPUs (Intel Xeon).", "pydefect, finite-size charge corrections, 25 runs: 2 to 5 s each on 4 vCPUs, summing to 66 s.", "Its runs, timed or not, include those on the perfect crystal, and the semilocal search for the defect's structures."]}}